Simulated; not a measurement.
{"formula": "K2SnSe3", "space_group": "P-1", "property": "spin–orbit splittings at the band edges", "method": {"name": "r²SCAN with spin–orbit coupling", "program": "dft", "known_error": "In our tests on 11 semiconductors with no atom heavier than tellurium, r²SCAN's split-off energies were typically 5% under the measured ones (in Carrier and Wei, arXiv:cond-mat/0403409), while its gaps are usually too narrow, and its spin splittings have had only one test against measurement (Sakano et al., arXiv:1205.3005)."}, "notes": ["The bands, and so the gap, were made self-consistent with spin–orbit coupling, with no atom moved.", "The crystal has an inversion, which with time reversal keeps every level twofold, so no band's spins are split.", "The remaining notes are on the crystal's structure and ground state.", "A real form can lie above another if it is made at high pressure or temperature. DFT can also misrank two forms, as r²SCAN puts rutile above anatase, and hcp Co above bcc.", "The gap in r²SCAN+rVV10 is typically 20 to 30% too narrow, by our tests."], "caution": "The crystal's structure or ground state is in some doubt; see the notes after the results.", "structure": {"cell": {"a": 6.83, "b": 7.545, "c": 8.573, "alpha": 75.65, "beta": 75.42, "gamma": 67.86}, "sites": [["K", "2i", 0.1094, 0.2087, 0.1071], ["K", "2i", 0.3673, 0.5247, 0.3121], ["Sn", "2i", 0.3464, 0.065, 0.6908], ["Se", "2i", 0.1438, 0.4097, 0.7123], ["Se", "2i", 0.2698, 0.9448, 0.4578], ["Se", "2i", 0.3616, 0.8067, 0.9356]], "relaxed_in": "r²SCAN+rVV10", "starting_structure": "a calculated one from the Materials Project"}, "values": {"r²SCAN_gap_without_the_coupling_eV": 2.13, "r²SCAN_gap_with_the_coupling_eV": 2.08, "valence_top_at": "Γ", "conduction_bottom_at": "Γ", "valence_spin_splitting_meV": 0, "valence_spin_splitting_coefficient_α_eV_Å": 0, "conduction_spin_splitting_meV": 0, "conduction_spin_splitting_coefficient_α_eV_Å": 0}, "ground_state": {"method": "r²SCAN+rVV10", "program": "dft", "energy_above_hull_meV_per_atom": 8, "magnetic_order": "none"}, "notes_on_the_results": {"notes": ["Without the coupling, neither edge is a threefold level that lies clear of the other bands, so no split-off energy is given.", "The remaining notes are on the crystal's structure and ground state.", "The crystal lies 8 meV per atom above another structure of this formula, one built by analogy with a form of K₂SnTe₃, in space group Cmce."]}, "run_times": {"this_property": ["r²SCAN single point (12 atoms, 36 k-points): 17 s on 4 vCPUs (AMD EPYC).", "r²SCAN single point (12 atoms, 120 k-points): 17 s on 16 vCPUs (AMD EPYC).", "r²SCAN single point with band energies (12 atoms, 36 k-points, bands at 104 k-points): 14 s on 16 vCPUs (AMD EPYC).", "r²SCAN single point with band energies (12 atoms, 36 k-points, bands at 8 k-points): 18 s on 4 vCPUs (AMD EPYC).", "r²SCAN+SOC single point with band energies (12 atoms, 36 k-points, with a search for the band edges over many further k-points): 26 s on 16 vCPUs (AMD EPYC).", "Together these used 18 vCPU-minutes."]}}